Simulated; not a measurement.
{"formula": "La6AgIn3", "space_group": "P2_1/m", "property": "electric field gradients and quadrupole couplings", "method": {"name": "r²SCAN", "program": "dft", "known_error": "In our tests on 74 crystals, 83 quadrupole couplings of various elements lay typically 10% from the measured ones, and within 25% four times in five, though small ones can be far off."}, "notes": ["The gradients are for atoms at rest. Vzz is the tensor's principal value of largest size. A coupling is the size of eQVzz/h, for the isotope's tabulated quadrupole moment Q (Stone, IAEA, INDC(NDS)-0833, 2021). A site's number counts its element's sites in the structure's order.", "Spin–orbit coupling is left out, which can move the gradients at and beside In. In our tests it moved some heavy elements' by next to nothing, and Bi's in Bi₂Se₃ by over half."], "caution": "Some of these results are doubtful; see the notes after them.", "values": {"sites": {"La1": {"Vzz_1e21_V_per_m2": -6.7, "asymmetry": 0.43, "isotope": "139La", "quadrupole_coupling_size_MHz": 33.4, "highest_NQR_line_MHz": 7.01}, "La2": {"Vzz_1e21_V_per_m2": -6.41, "asymmetry": 0.07, "isotope": "139La", "quadrupole_coupling_size_MHz": 31.9, "highest_NQR_line_MHz": 6.84}, "La3": {"Vzz_1e21_V_per_m2": 5.15, "asymmetry": 0.97, "isotope": "139La", "quadrupole_coupling_size_MHz": 25.6, "highest_NQR_line_MHz": 4.93}, "La4": {"Vzz_1e21_V_per_m2": -8.98, "asymmetry": 0.25, "isotope": "139La", "quadrupole_coupling_size_MHz": 44.7, "highest_NQR_line_MHz": 9.53}, "La5": {"Vzz_1e21_V_per_m2": -3.07, "asymmetry": 0.81, "isotope": "139La", "quadrupole_coupling_size_MHz": 15.3, "highest_NQR_line_MHz": 3.05}, "La6": {"Vzz_1e21_V_per_m2": 8.6, "asymmetry": 0.11, "isotope": "139La", "quadrupole_coupling_size_MHz": 42.8, "highest_NQR_line_MHz": 9.16}, "Ag": {"Vzz_1e21_V_per_m2": 1.65, "asymmetry": 0.26}, "In1": {"Vzz_1e21_V_per_m2": -4.43, "asymmetry": 0.24, "Vzz_axis": "towards a neighbouring La", "isotope": "115In", "quadrupole_coupling_size_MHz": 82.7, "highest_NQR_line_MHz": 13.7}, "In2": {"Vzz_1e21_V_per_m2": -6.26, "asymmetry": 0.2, "Vzz_axis": "along b", "isotope": "115In", "quadrupole_coupling_size_MHz": 117, "highest_NQR_line_MHz": 19.4}, "In3": {"Vzz_1e21_V_per_m2": -8.04, "asymmetry": 0.15, "Vzz_axis": "at 57° to its shortest bond (to La)", "isotope": "115In", "quadrupole_coupling_size_MHz": 150, "highest_NQR_line_MHz": 25.0}}}, "structure": {"cell": {"a": 9.828, "b": 5.461, "c": 12.15, "beta": 106.84}, "sites": [["La", "2e", 0.036, 0.25, 0.4145], ["La", "2e", 0.2563, 0.25, 0.0031], ["La", "2e", 0.375, 0.25, 0.3568], ["La", "2e", 0.4134, 0.25, 0.6221], ["La", "2e", 0.6496, 0.25, 0.184], ["La", "2e", 0.8382, 0.25, 0.8264], ["Ag", "2e", 0.5418, 0.25, 0.8987], ["In", "2e", 0.1273, 0.25, 0.7217], ["In", "2e", 0.731, 0.25, 0.5251], ["In", "2e", 0.964, 0.25, 0.1212]], "relaxed_in": "r²SCAN", "starting_structure": "a calculated one from the Alexandria database"}, "ground_state": {"method": "r²SCAN", "program": "dft", "energy_above_hull_meV_per_atom": 48, "magnetic_order": "none"}, "notes_on_the_results": {"notes": ["By Löwdin's projections, In1's p orbital along the axis of Vzz holds 0.78 electrons, and the two across it 0.72 each on average; In2's p orbital along the axis of Vzz holds 0.77 electrons, and the two across it 0.75 each on average; In3's p orbital along the axis of Vzz holds 0.85 electrons, and the two across it 0.69 each on average. These counts move charge from anions to cations, so they compare only between sites with like neighbours, and to about 0.03 electron. In our tests an imbalance of under 0.2 electron followed the gradient poorly.", "At La1, La2, La3, La4, La5, La6 and Ag, a coarser mesh of k-points may change the gradient by up to a quarter, or by 0.04 × 10²¹ V/m² where it is small.", "Where the asymmetry is near 1, Vzz's sign and axis say little."]}, "run_times": {"this_property": ["r²SCAN single point with electric field gradients, 2 runs (20 atoms): 20 s (150 k-points) and 64 s (288 k-points) on 16 vCPUs.", "r²SCAN single point (20 atoms, 150 k-points): 31 s on 16 vCPUs (AMD EPYC).", "Together these used 31 vCPU-minutes."]}}